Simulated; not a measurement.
{"property": "XPS core-level shifts at a defect", "host": "fluorite CaF₂", "formula": "CaF2", "space_group": "Fm-3m", "defect": "O on a site of F next to Y on a site of Ca", "symbol": "O_F–Y_Ca(0)", "charge": 0, "series": ["Core-level shifts of Y in fluorite CaF₂", "Core-level shifts of O in fluorite CaF₂", "Core-level shifts of the host's atoms around a guest on a site of F next to Y on a site of Ca in fluorite CaF₂"], "method": "Every value is calculated by DFT, and not measured, in the plane-wave PAW program VASP 6.6.1. The cell has 120 sites, on a lattice from r²SCAN in our DFT code, with one mean-value k-point, a cutoff of 410 eV and the PAW files Ca_sv, F, O and Y_sv. The start is the lowest state of this charge in an earlier search of many sites, shapes and spins, in r²SCAN and HSE06. Its relaxation is in the meta-GGA r²SCAN, as a closed shell. That state's bonds, charges and core levels are used to choose at most three atoms, within 5.5 Å of the defect. On that structure, r²SCAN, the screened hybrid HSE06 and the GGA PBEsol give each one's binding energy as the difference of two total energies (ΔSCF), without and with a whole core hole. Its electron leaves the cell, the valence electrons relax, and the atoms and the other core electrons are held. The hole has no spin, and there is no spin–orbit coupling. Such an energy holds a constant of the PAW file, so only its shift is given, from a reference in the same supercell. Our own code aligns each cell with the perfect one by its far atoms' core levels, and takes out the potential of a charged defect's images, as Kumagai and Oba's point charges (Phys. Rev. B 89, 195205) in the crystal's calculated static permittivity. Bader charges are from critic2, with the smooth valence density summed in the whole density's basins, so they can differ from all-electron ones. The warm-ups start from neutral atoms' density, which in a charged cell draws a harmless warning from VASP's mixer (BRMIX).", "definitions": "A positive shift is to a higher binding energy. It's that between two peaks of one sample, with one Fermi level, in the limit of few defects. A defect that moves the Fermi level also moves all the peaks together, which isn't counted. A charged defect's own potential is counted, with no screening by free carriers or by a nearby defect of the other sign. The initial-state part is from the Kohn–Sham core level in the ground state, and the screening part is the rest, which is negative where the electrons screen the hole better than at the reference. The final state is the one that an SCF with a closed shell reached, and there are no satellites, widths or intensities. Few atoms lie beside a dilute defect, so a shift doesn't show that its peak could be seen. A small v is a vacancy.", "lab_check": "This method missed its lab check, whose mark was a mean miss of 25%. On 36 shifts of a host's atom with one or two known bonds changed, r²SCAN's mean miss was 0.63 eV, or 56% of the measured shifts' mean size (59% in HSE06 and 52% in PBEsol). Of the 34 that were measured at 0.3 eV or more, it gave 33 the right sign and 1 almost no shift, but it gave the smaller shift of Si–H in silicon the wrong sign. All are lines of O, C, Si, Ge or As, so no metal's line was checked, and none was measured at a lone defect in a bulk crystal. They are of the same bond at a surface, at an interface or in a film, where its strain, screening and charge differ. Our shift was too large in 13 of the 14 where our defect was charged (mostly O–H), and too small in 15 of the 22 where it was neutral. On 6 shifts between two forms of a guest, mostly in heavily doped or implanted samples, r²SCAN's mean miss was 2.55 eV (89%), with every sign right. Most of that miss is from two shifts in SiO₂ between forms of opposite charge, which it made about 2.5 times too large.", "known_error": "In our tests in r²SCAN, a cell about twice as large moved 35 shifts at 16 charged defects by a mean 0.02 eV (1.5% of their mean size) and at most 0.08, and 12 shifts at 6 neutral ones by a mean 0.04 eV (6%) and at most 0.15, at a deep defect in silicon. A cutoff of 600 eV with harder PAW files for the light elements moved 20 shifts by a mean 0.01 eV (0.7%). Like atoms' core levels in the perfect cells differ by up to 0.04 eV, and mostly by under 0.01, so a shift of under 0.1 eV means little. Searching 61 defects again, with three times the random moves, found a lower state at 7 of their 183 stable charges (4%).", "lines": [{"line": "Y 3d", "atom": "Y1", "which": "the defect's own Y", "neighbours_in_r²SCAN": "1 O at 2.09 Å and 7 F at 2.31 to 2.46 Å", "Bader_charge_in_r²SCAN_e": 2.33, "against": "the line of Y_Ca(+1) in the same crystal", "shift_eV": {"r²SCAN": -1.68, "HSE06": -1.71, "PBEsol": -1.6}, "agreement_between_methods": "The three methods agree on the sign. They span 0.11 eV, or 7% of their mean size.", "parts_in_r²SCAN_eV": {"initial_state": -1.41, "screening": -0.27}, "alignment_and_images_included_in_r²SCAN_eV": -0.49, "reference_sites_in_r²SCAN": [{"neighbours": "8 F at 2.27 to 2.28 Å", "Bader_charge_e": 2.4}]}, {"line": "O 1s", "atom": "O2", "which": "the defect's own O", "neighbours_in_r²SCAN": "1 Y at 2.09 Å and 3 Ca at 2.30 Å", "Bader_charge_in_r²SCAN_e": -1.42, "against": "the line of O_F(-1) in the same crystal", "shift_eV": {"r²SCAN": 1.32, "HSE06": 1.35, "PBEsol": 1.25}, "agreement_between_methods": "The three methods agree on the sign. They span 0.10 eV, or 8% of their mean size.", "parts_in_r²SCAN_eV": {"initial_state": 1.31, "screening": 0.01}, "alignment_and_images_included_in_r²SCAN_eV": 0.5, "reference_sites_in_r²SCAN": [{"neighbours": "4 Ca at 2.22 Å and 6 F at 2.83 Å", "Bader_charge_e": -1.44}]}, {"line": "Ca 2p", "atom": "Ca3", "which": "the Ca whose bonds the defect changes most, or one of several such, which is on or near a site of its own, 2.3 Å from the nearest part of the defect", "neighbours_in_r²SCAN": "1 O at 2.30 Å and 7 F at 2.36 to 2.43 Å", "Bader_charge_in_r²SCAN_e": 1.67, "against": "the line of Ca in the perfect crystal", "shift_eV": {"r²SCAN": -0.62, "HSE06": -0.63, "PBEsol": -0.59}, "agreement_between_methods": "The three methods agree on the sign. They span 0.04 eV, or 7% of their mean size.", "parts_in_r²SCAN_eV": {"initial_state": -0.36, "screening": -0.26}, "alignment_and_images_included_in_r²SCAN_eV": 0.01, "reference_sites_in_r²SCAN": [{"neighbours": "8 F at 2.35 Å", "Bader_charge_e": 1.69}]}], "structure_in_r²SCAN": {"shape": "One Y lies on an 8-fold site of Ca, with 1 O at 2.09 Å and 7 F at 2.31 to 2.46 Å. One O lies on a 4-fold site of F, with 1 Y at 2.09 Å, 3 Ca at 2.30 Å and 6 F at 2.74 to 2.85 Å. Those two atoms are 2.09 Å apart.", "largest_force_eV_per_Å": 0.02, "nearest_and_most_shifted_atoms": {"columns": "atom, x, y and z (Å from the defect's middle), Bader charge (e), and initial-state shift (eV; Ca 2p, F 1s, O 1s and Y 3d) from its own site in the perfect crystal, or for one of the defect's own atoms from its reference", "rows": ["Y1 0.604 -0.603 0.604 +2.33 -1.41", "O2 -0.603 0.603 -0.604 -1.42 +1.31", "Ca3 -1.975 -0.631 -1.976 +1.67 -0.36", "Ca4 0.633 1.976 -1.976 +1.67 -0.35", "Ca5 -1.978 1.975 0.633 +1.67 -0.35", "F6 -0.626 0.624 2.133 -0.84 +0.27", "F7 2.135 0.625 -0.626 -0.84 +0.26", "F8 -0.626 -2.135 -0.625 -0.84 +0.27", "F9 2.002 -2.002 -0.642 -0.84 +0.35", "F10 2.004 0.646 2.000 -0.84 +0.34", "F11 -0.644 -2.003 2.004 -0.84 +0.34", "F12 2.025 -2.021 2.029 -0.85 +0.16", "F13 -0.667 3.446 -0.667 -0.84 -0.14", "F14 -3.447 0.669 -0.665 -0.84 -0.15", "F15 -0.666 0.666 -3.453 -0.85 -0.14", "F16 -3.358 -2.049 -0.647 -0.85 -0.05"]}, "references": {"O_F(-1)": "One O lies on a 4-fold site of F, with 4 Ca at 2.22 Å and 6 F at 2.83 Å.", "Y_Ca(+1)": "One Y lies on an 8-fold site of Ca, with 8 F at 2.27 to 2.28 Å."}, "primitive_cell_Å": ["2.7193 -2.7193 0.0000", "-2.7193 0.0000 -2.7193", "2.7193 2.7193 0.0000"], "supercell_matrix": [[-4, -3, -1], [-2, 2, 1], [-2, -3, -4]], "nearest_image_Å": 12.8}, "run_times": ["r²SCAN relaxation in VASP, with core levels and a triplet's single point, 3 runs (120 atoms): 486 to 1,673 s each on 16 vCPUs (AMD EPYC, Intel Xeon).", "r²SCAN relaxation of the perfect cell in VASP, with core levels (120 atoms): 213 s on 16 vCPUs (AMD EPYC).", "r²SCAN single point in VASP, and its Bader charges in critic2, 4 runs (120 atoms): 183 to 226 s each on 16 vCPUs (AMD EPYC, Intel Xeon).", "r²SCAN single points without a core hole and with each, in VASP, from a semilocal warm-up, 5 runs (120 atoms): 387 to 705 s each on 16 vCPUs (AMD EPYC, Intel Xeon).", "HSE06 single point without a core hole, in VASP, from a semilocal warm-up, 4 runs (120 atoms): 807 to 1,107 s each on 16 vCPUs (AMD EPYC, Intel Xeon).", "HSE06 single point with a core hole, in VASP, from a semilocal warm-up, 7 runs (120 atoms): 547 to 1,341 s each on 16 vCPUs (AMD EPYC, Intel Xeon).", "PBEsol single points without a core hole and with each, in VASP, from a semilocal warm-up, 5 runs (120 atoms): 162 to 917 s each on 16 vCPUs (AMD EPYC, Intel Xeon).", "PBEsol single point without a core hole, in VASP, from a semilocal warm-up (120 atoms): 163 s on 16 vCPUs (AMD EPYC)."]}